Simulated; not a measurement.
{"material": "amorphous Zn₅₃In₂₂Ga₁₆Sn₉ oxide", "nominal_atomic_percent": {"Ga": 7.02, "In": 9.65, "O": 56.14, "Sn": 3.95, "Zn": 23.25}, "how_its_cells_were_made": "The learned potential PET-MAD-S 1.6 cooled 6 melts of about 100 atoms (starting temperature 2900 to 3500 K) at 66 to 660 K/ps, with its pressure corrected to DFT's, to 45% of their starting temperature, and then to 300 K in a few ps. VASP, in r²SCAN+rVV10 without spin, then relaxed each glass's atoms and volume at 0 K. Springs kept the hot anions from pairing. So fast a quench leaves more disorder than a real glass has, and the composition may really crystallise or unmix.", "cell": "Number 5 of 6. One cell's values scatter about the glass's.", "atoms_in_the_cell": {"Ga": 7, "In": 9, "O": 55, "Sn": 4, "Zn": 23}, "structure": {"method": "A learned potential's quench, last relaxed in r²SCAN+rVV10 by our DFT code.", "cubic_cell_side_angstrom": 10.564, "positions_angstrom": {"Ga": [[5.04, 9.97, 1.95], [3.72, 6.41, 4.4], [9.49, 7.81, 3.58], [6.0, 1.46, 10.21], [2.63, 6.48, 1.8], [2.26, 9.51, 3.25], [8.98, 5.49, 5.87]], "In": [[7.04, 10.52, 7.9], [7.26, 8.76, 0.87], [0.49, 0.88, 8.69], [2.97, 1.51, 1.82], [8.19, 2.97, 2.82], [5.04, 4.37, 1.59], [9.55, 8.38, 8.42], [4.89, 2.85, 4.75], [10.21, 4.67, 8.58]], "O": [[7.26, 4.77, 2.02], [5.58, 3.42, 10.27], [3.98, 10.43, 3.31], [4.93, 5.96, 2.98], [0.18, 8.86, 6.72], [10.31, 3.22, 2.28], [7.36, 6.19, 5.34], [7.47, 2.08, 8.95], [9.13, 4.18, 4.4], [1.15, 3.68, 5.22], [9.1, 6.35, 7.75], [3.31, 3.56, 8.03], [3.72, 5.62, 0.43], [0.84, 8.94, 9.31], [3.66, 1.46, 5.73], [0.5, 1.13, 6.41], [9.23, 10.48, 8.56], [9.25, 8.06, 0.21], [7.03, 10.33, 10.12], [4.56, 0.67, 0.61], [10.07, 6.19, 2.38], [8.53, 9.06, 4.76], [7.88, 7.49, 2.55], [10.49, 2.72, 9.31], [3.73, 8.12, 8.94], [9.07, 4.77, 10.32], [5.15, 8.49, 0.91], [9.17, 1.24, 3.91], [4.28, 2.86, 2.73], [1.52, 5.49, 8.71], [10.26, 6.56, 4.89], [2.59, 6.5, 6.12], [6.8, 10.12, 2.55], [5.45, 5.97, 8.12], [6.69, 2.15, 4.07], [1.6, 0.92, 3.37], [0.17, 9.03, 2.85], [4.12, 4.7, 5.26], [2.28, 9.9, 1.32], [6.05, 10.03, 5.69], [5.15, 0.69, 8.56], [7.44, 8.46, 7.68], [7.62, 2.06, 1.0], [2.26, 2.83, 0.41], [2.21, 5.17, 3.03], [10.34, 0.39, 0.68], [1.46, 7.19, 0.63], [2.87, 7.69, 3.21], [9.2, 3.9, 6.91], [2.47, 0.36, 8.39], [2.42, 9.31, 5.2], [8.11, 0.94, 6.28], [5.0, 7.41, 5.52], [6.96, 6.74, 10.43], [5.98, 3.48, 6.68]], "Sn": [[7.39, 0.28, 4.36], [8.57, 6.16, 1.07], [0.37, 4.73, 3.55], [0.55, 8.99, 0.75]], "Zn": [[9.67, 10.29, 5.99], [7.63, 3.54, 10.28], [9.91, 2.58, 5.54], [1.86, 1.82, 5.05], [2.66, 4.26, 9.78], [4.91, 7.02, 10.2], [0.36, 2.9, 0.57], [8.67, 0.86, 10.35], [7.23, 6.66, 8.49], [3.76, 1.72, 7.68], [6.72, 6.19, 3.47], [5.74, 5.4, 6.16], [5.18, 4.02, 8.44], [6.88, 8.16, 5.77], [7.64, 2.7, 7.11], [1.17, 7.61, 5.67], [4.08, 7.34, 7.22], [1.82, 10.0, 6.84], [3.84, 10.0, 9.62], [1.96, 7.28, 9.29], [2.51, 4.56, 6.51], [10.42, 0.72, 2.61], [4.23, 10.08, 5.22]]}}, "density": {"method": "The volume that VASP's r²SCAN+rVV10 gave after the learned potential's quench.", "known_error": "It was 4% from the measured density (root mean square) in 45 oxide glasses and dense films.", "g_per_cm3": 6.17}, "thermal_conductivity": {"method": "Calculated by the harmonic theory of Allen and Feldman, in r²SCAN+rVV10 without spin, by our plane-wave PAW DFT code. That relaxed the cell's atoms again at its volume, to 0.003 eV/Å, and found its force constants by perturbation theory, at 500 eV and Γ. They were interpolated to 4×4×4 wavevectors, with the long-ranged forces of the Born charges. A mode's diffusivity sums its couplings to the others by the heat flux, and we gave that sum's delta function a Gaussian's standard deviation of 1 meV, which is four spacings of the lower half of the modes. The modes have Bose–Einstein statistics, and the structure is frozen at every temperature. Anharmonicity, the long free paths of sound waves, any electrons' heat and a film's interfaces are left out.", "known_error": "It usually reads low, and it failed its check on films. For about 55 bulk oxide glasses at room temperature, it gave a median 0.8 of the measured value, and 0.65 to 1.1 for eight in ten. About a quarter of those were measured as diffusivities, which we multiplied by our own heat capacities. For 19 oxide and nitride films the median was 0.8 too, but that range was 0.5 to 1.6, and it predicted the changes between one laboratory's films no better than assuming none. In–Zn and In–Ga–Zn oxides read 0.45 to 0.75, and no oxide of Hf or Zr could be checked. Other temperatures are nearly unchecked, and the cold values can be much lower still, as Si₃N₄'s was at 100 K.", "at_300_k_w_per_m_k": 0.846, "along_x_y_and_z_at_300_k_w_per_m_k": [0.829, 0.878, 0.83], "by_temperature_w_per_m_k": {"100 K": 0.479, "150 K": 0.631, "200 K": 0.732, "250 K": 0.8, "300 K": 0.846, "400 K": 0.901, "500 K": 0.93, "600 K": 0.947}}, "dielectric_response": {"method": "Perturbation theory in r²SCAN+rVV10 by our DFT code, on a shifted 2×2×2 mesh, with the ions' part from the harmonic modes at Γ. One soft mode can dominate that part in a cell.", "known_error": "These weren't themselves checked against measurements. In 356 oxide cells both constants were a median 2% above those of a method in VASP, whose static constant erred by about 25% against measured oxides. That one was 1.6 to 1.8 times too high for five of nine films with much La or Zr, and only 0.4 to 0.6 of the four highest measured constants, those of Nb₂O₅, SrTa₂O₆, LaLuO₃ and a bismuth borate.", "electronic_dielectric_constant": 4.31, "static_dielectric_constant": 17.5, "mean_born_charges_e": {"Ga": 3.09, "In": 3.27, "O": -2.11, "Sn": 4.0, "Zn": 2.13}}, "notes_on_the_results": {"remarks": ["2 of the 6 melts showed Bragg peaks at first, and ended amorphous only when cooled again, faster."]}, "run_times": ["r²SCAN+rVV10 relaxation, perturbation theory with a field and Allen–Feldman sums in our DFT code (98 atoms): 567 s on 16 vCPUs (AMD EPYC)."]}